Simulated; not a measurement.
{"property": "formation energy and charge levels of a defect in a 2D semiconductor or insulator", "host": "monolayer WSSe (Janus 2H)", "formula": "WSSe", "defect": "Br on a site of Se", "symbol": "Br_Se", "series": ["Atoms on a site of Se, in monolayer WSSe, with what is put in changing", "Monolayers with Br on the site of an anion, with the host changing"], "method": "Plane-wave PAW DFT in our DFT code, on a free-standing monolayer that repeats only in its plane, with no symmetry and no vibrations. r²SCAN+rVV10 made 64 rough relaxations in a cell of 48 sites at one k-point, from different sites, remade bonds, random moves and net spins, and from the lowest neutral shapes among 120 relaxations in a learned potential. The search had no starts from the learned potential PET-MAD. In 3,051 other cases its starts gave a neutral form over 0.1 eV (4% of a typical gap) below the other first starts' in 1.0%, and such a form of another defect in 2.4%. That test covered only neutral states. r²SCAN+rVV10 relaxed the lowest few at each charge in the main cell of 108 sites at Γ, and HSE06, which has no dispersion here, relaxed the lowest few of those, and each charge's shape at the next. r²SCAN+rVV10 also tried HSE06's lowest. rev-vdW-DF2 relaxed only r²SCAN+rVV10's lowest, or failing that HSE06's. Each of these three functionals has its own lattice, which is held. Forces were brought under 0.025 eV/Å. The charges from −2 to +2 were tried. The screened hybrid is a single point on HSE06's structure. It is r²SCAN with a share of exact exchange that follows the sheet's calculated screening, from 7% at short range to 100% at long range. Spin–orbit coupling is only in the values that name it, which are single points with any moment along the normal. Each listed charge's lowest state in the main cell was tested by our DFT code's search for lower electronic states. A charged cell is corrected to a lone defect by our own form of the dielectric-slab correction (after Komsa and others, Phys. Rev. X 4, 031044), with r²SCAN+rVV10's static polarisabilities and the far atoms' potentials.", "lab_check_and_known_error": "This kind missed its lab check for levels, sites and ionisation energies, and passed it for the type of doping. The levels were measured by tunnelling in Mo and W dichalcogenides on substrates, while these sheets are free, and are themselves uncertain by 0.1 to 0.35 eV. With spin–orbit shifts added, HSE06's one-electron levels missed 21 measured depths by 0.30 eV on average (14% of the gap, against a mark of 10%), mostly by being shallower, and ordered 87% of clearly different pairs rightly. Its charge transition levels missed 12 by 0.29 eV (15%), the screened hybrid's by 0.27 (14%), and both ordered only 55% rightly. HSE06 had the measured type of doping in 24 of 26 cases, and the site, shape or spin in 10 of 14, some of them measured on thicker crystals, and two hosts' ionisation energies missed by 3% on average. Before doubtful measurements were set aside those were 25 of 29, 10 of 15 and, for three hosts, 6%. No formation energy was checked against a measurement. In r²SCAN+rVV10, and mostly in Mo and W dichalcogenides, a cell about twice as large moved formation energies and levels by 0.02 eV on average (under 1% of the mean energy or gap), though a shallow carrier's can move by 0.2. In that functional VASP repeated 49 formation energies to 0.02 eV on average (0.7% of their mean size), and 99 levels to under 0.01 eV (0.3% of the gap). In 59 cases from across this kind, a search with three times the starts found an HSE06 state that was over 0.1 eV lower (4% of a typical gap) at 10 of 195 charges, by up to 0.85 eV, though at none in a Mo or W dichalcogenide.", "definitions": "A defect counts as named while its guests stay near their sites and no other atom leaves its own by most of a bond. Other defects of the same atoms, such as swaps, weren't searched in full. Charge transition levels are thermodynamic, between the lowest shapes and spins found at each charge, and include the weakly screened energy of charging a sheet in vacuum. Of the band gaps, only the screened hybrid's and G₀W₀'s have that energy too, so a level just beyond another method's edge (a negative depth) can be inside a free sheet's gap. The screened hybrid's depths can be a few tenths of an eV too large, as its gap is mostly wider than G₀W₀'s and lacks spin–orbit coupling. A substrate or a dielectric would narrow the gap, and make donors and acceptors shallower. A carrier spreads over the cell if its mean weight on the outer half of the atoms is over 60% of that on all. A charge that is only such a carrier isn't counted, and a method that doesn't hold a charge has no value for its levels. A defect that is positive at mid-gap acts as a donor, and one that is negative as an acceptor, while a neutral one may still be a deep trap. There two charges are given where a level lies within 0.1 eV, and a neutral defect's spread carrier counts as given up. The screening length is 2π times the in-plane polarisability. One-electron levels are Kohn–Sham eigenvalues above that method's valence band, aligned by the far atoms with no charge correction. They're among the ten bands on either side of the last filled one, less those that spread over the cell. Without spin or spin–orbit coupling each holds two electrons. HSE06's solid reservoirs have r²SCAN+rVV10's cells, which are scaled to its own minimum unless they hold layers, chains or molecules. In a limit that is rich in one of the host's elements, the monolayer sets the other's, and no further compound is considered. A method in which the monolayer is unstable against its elements has no such limits. Heights count from the bent sheet, and nearest atoms are in Å from the defect's middle, with z along the normal. Moments are Hirshfeld's. A small v is a vacancy.", "notes": ["At the charge +2, r²SCAN+rVV10 didn't hold a further hole at the defect.", "At the charge -2 an atom drifted away from the sheet in at least one method, so the levels and the stable charges leave it out.", "In HSE06 the charge -1 is stable over less than 0.15 eV, which is within the method's error."], "host_values": {"vacuum": "Energies count from the mean of the two faces' vacuum levels. In HSE06 that of the S face, at positive z, lies 0.74 eV above the Se face's.", "lattice_constants_Å": {"HSE06": [3.222], "r²SCAN+rVV10": [3.234], "rev-vdW-DF2": [3.238]}, "bonds_in_HSE06_Å": {"W–S": [2.41], "W–Se": [2.52]}, "band_gap_eV": {"HSE06": 2.24, "screened hybrid": 2.76, "r²SCAN+rVV10": 1.85, "rev-vdW-DF2": 1.74, "r²SCAN+rVV10 with spin–orbit coupling": 1.58, "G₀W₀ from r²SCAN, on HSE06's structure": 2.54}, "valence_band_from_the_vacuum_eV": {"HSE06": -5.82, "screened hybrid": -6.12, "r²SCAN+rVV10": -5.67, "rev-vdW-DF2": -5.64, "r²SCAN+rVV10 with spin–orbit coupling": -5.43}, "static_screening_length_in_r²SCAN+rVV10_Å": 41.2, "formation_energy_eV_per_formula_unit": {"HSE06": -2.31, "r²SCAN+rVV10": -2.05, "rev-vdW-DF2": -1.95}}, "formation_energy_when_neutral_eV": {"from solid Br (Cmce) and solid Se (P3_121)": {"HSE06": 1.95, "r²SCAN+rVV10": 1.85, "rev-vdW-DF2": 1.82}}, "charge_with_the_Fermi_level_at_mid_gap": {"HSE06": "+1", "screened hybrid": "+1", "r²SCAN+rVV10": "+1", "rev-vdW-DF2": "+1"}, "charges_stable_within_the_gap": {"HSE06": [1, 0, -1], "screened hybrid": [1, 0, -1]}, "charge_transition_levels": [{"transition": "(+1/0)", "from_the_vacuum_eV": {"HSE06": -4.46, "screened hybrid": -4.5, "r²SCAN+rVV10": -4.51, "rev-vdW-DF2": -4.56, "r²SCAN+rVV10 with spin–orbit coupling": -4.52}, "above_the_valence_band_eV": {"HSE06": 1.36, "screened hybrid": 1.61, "r²SCAN+rVV10": 1.16, "rev-vdW-DF2": 1.08, "r²SCAN+rVV10 with spin–orbit coupling": 0.91}, "below_the_conduction_band_eV": {"HSE06": 0.88, "screened hybrid": 1.15, "r²SCAN+rVV10": 0.69, "rev-vdW-DF2": 0.67, "r²SCAN+rVV10 with spin–orbit coupling": 0.67}}, {"transition": "(0/-1)", "from_the_vacuum_eV": {"HSE06": -3.59, "screened hybrid": -3.65, "r²SCAN+rVV10": -3.65, "rev-vdW-DF2": -3.72, "r²SCAN+rVV10 with spin–orbit coupling": -3.65}, "above_the_valence_band_eV": {"HSE06": 2.23, "screened hybrid": 2.47, "r²SCAN+rVV10": 2.02, "rev-vdW-DF2": 1.92, "r²SCAN+rVV10 with spin–orbit coupling": 1.78}, "below_the_conduction_band_eV": {"HSE06": 0.01, "screened hybrid": 0.29, "r²SCAN+rVV10": -0.17, "rev-vdW-DF2": -0.17, "r²SCAN+rVV10 with spin–orbit coupling": -0.2}}], "agreement_of_the_methods": "HSE06, r²SCAN+rVV10 and rev-vdW-DF2 agree on the sign of the formation energy from the elements, and span 0.13 eV, or 7% of the largest. HSE06, screened hybrid, r²SCAN+rVV10 and rev-vdW-DF2 agree on its charge at mid-gap. From the vacuum, the 4 functionals' (+1/0) levels span 0.10 eV, or 4% of HSE06's gap. From the vacuum, the 4 functionals' (0/-1) levels span 0.13 eV, or 6% of HSE06's gap.", "states": [{"charge": 1, "method": "HSE06", "net_spin_μB": 0, "structure": "One Br lies 0.06 Å outwards from a site of Se, with 3 W at 2.57 Å.", "Bader_charges_e": ["Br -0.42"], "one_electron_levels_in_the_gap_eV": {"HSE06": ["2.08 (×2): empty, 66% on W, 14% on Se, 13% on S, 6% on Br", "2.23: empty, 52% on W, 26% on Se, 16% on S, 6% on Br"], "r²SCAN+rVV10 with spin–orbit coupling": ["1.34 (×2): empty", "1.42 (×2): empty"]}, "charge_correction_eV": 0.77, "nearest_atoms": ["Br 0.00 0.00 -1.69", "W 0.00 -1.88 0.06", "W -1.63 0.94 0.06", "W 1.63 0.94 0.06", "S 0.00 0.00 1.56", "Se 1.62 -2.81 -1.63", "Se 3.24 0.00 -1.63", "Se -3.24 0.00 -1.63", "Se -1.62 2.81 -1.63", "Se 1.62 2.81 -1.63", "Se -1.62 -2.81 -1.63"]}, {"charge": 0, "method": "HSE06", "net_spin_μB": 1, "structure": "One Br lies 0.27 Å outwards and 0.15 Å sideways from a site of Se, with 3 W at 2.62 (×2) and 2.94 Å.", "largest_moments_μB": ["W 0.63", "Br 0.12", "W 0.07", "W 0.07"], "Bader_charges_e": ["Br -0.47"], "one_electron_levels_in_the_gap_eV": {"HSE06": ["1.03: up, filled, 60% on W, 14% on Br, 13% on S, 13% on Se"], "r²SCAN+rVV10 with spin–orbit coupling": ["0.95: filled", "1.51 (×2): empty", "1.55: empty"]}, "nearest_atoms": ["Br 0.00 0.00 -1.89", "W -1.61 0.79 0.02", "W 1.61 0.79 0.02", "W 0.00 -2.08 0.19", "Se -1.63 2.67 -1.65", "Se 1.63 2.67 -1.65", "S 0.00 -0.14 1.54", "Se 1.59 -2.94 -1.58", "Se -1.59 -2.94 -1.58", "Se 3.24 -0.16 -1.64", "Se -3.24 -0.16 -1.64"]}, {"charge": -1, "method": "HSE06", "net_spin_μB": 2, "structure": "One Br lies 0.62 Å outwards and 0.21 Å sideways from a site of Se, with 3 W at 2.72 and 3.13 (×2) Å.", "largest_moments_μB": ["W 0.70", "W 0.70", "Br 0.22", "W 0.13", "W -0.07"], "Bader_charges_e": ["Br -0.53"], "one_electron_levels_in_the_gap_eV": {"HSE06": ["1.00: up, filled, 57% on W, 17% on Br, 13% on S, 12% on Se", "1.11: up, filled, 63% on W, 14% on S, 13% on Se, 10% on Br", "0.02: down, filled, 60% on W, 28% on S, 11% on Se"], "r²SCAN+rVV10 with spin–orbit coupling": ["0.88: filled", "1.01: filled", "1.55: empty"]}, "charge_correction_eV": 0.78, "nearest_atoms": ["Br 0.00 0.00 -2.23", "W 1.39 0.80 -0.04", "W -0.17 -2.00 0.17", "W -1.82 0.85 0.17", "Se 3.07 -0.11 -1.66", "Se 1.44 2.72 -1.66", "S -0.16 -0.09 1.57", "Se -3.37 -0.10 -1.58", "Se -1.77 -2.87 -1.58", "Se -1.80 2.66 -1.59", "Se 1.40 -2.89 -1.59"]}], "run_times": ["r²SCAN+rVV10 single point in our DFT code (48 atoms): 16 s on 4 vCPUs (AMD EPYC).", "r²SCAN+rVV10 rough relaxations of the search, up to eight in turn, in our DFT code, 19 runs (48 atoms): 40 to 8,012 s each on 4 vCPUs (AMD EPYC 9755).", "relaxations with a learned potential, and not DFT (48 atoms): 5 s on one shared H100.", "r²SCAN+rVV10 single point in our DFT code, 5 runs (108 atoms): 33 to 149 s each on 16 vCPUs (AMD EPYC, AMD EPYC 9755).", "r²SCAN+rVV10 relaxation in our DFT code, 7 runs (108 atoms): 98 to 3,109 s each on 16 vCPUs (AMD EPYC 9755, Intel Xeon 6975P-C).", "HSE06 single point in our DFT code (108 atoms): 14 s on one H200.", "HSE06 relaxation in our DFT code, 7 runs (108 atoms): 11 to 30 s each on one H100.", "HSE06 search for a lower electronic state in our DFT code, 3 runs (108 atoms): 38 to 52 s each on one H100.", "r²SCAN+rVV10 search for a lower electronic state in our DFT code, 3 runs (108 atoms): 334 to 513 s each on 16 vCPUs (AMD EPYC 9755, Intel Xeon 6975P-C).", "screened hybrid single point in our DFT code (108 atoms): 34 s on one H200.", "screened hybrid single point with a search for a lower electronic state in our DFT code, 3 runs (108 atoms): 44 to 104 s each on one H100.", "rev-vdW-DF2 single point in our DFT code (108 atoms): 26 s on 16 vCPUs (AMD EPYC).", "rev-vdW-DF2 relaxation with a search for a lower electronic state in our DFT code, 3 runs (108 atoms): 88 to 387 s each on 16 vCPUs (AMD EPYC 9755).", "r²SCAN+rVV10 spin–orbit single point in our DFT code (108 atoms): 15 s on one H200.", "r²SCAN+rVV10 spin–orbit single point with a search for a lower electronic state in our DFT code, 3 runs (108 atoms): 18 to 45 s each on one H100."]}